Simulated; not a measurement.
{"formula": "LaBiCu2O2S2", "space_group": "P4mm", "property": "point defect", "of": {"defect": "Ce on La's site"}, "method": {"name": "r²SCAN supercell at one k-point, searched from several starting structures in PBEsol, corrected for its size, and set against HSE06's band edges", "program": "VASP 6.6.1, with our DFT code for the band edges and the permittivity, and pydefect 0.10.1 for the correction", "known_error": "Levels of a 4f shell weren't checked against measurement, but in r²SCAN Eu's lay 1.1 and 2.9 eV nearer the valence band, in two crystals, than an empirical model of spectra puts them; formation energies were 0.5 eV off for Schottky and Frenkel pairs, nearly all in halides, and a like calculation of neutral oxygen vacancies was 0.8 eV off."}, "notes": ["Charges from +1 to −1 were calculated, in a supercell of 64 atoms whose images lie 11.1 Å apart. There, at one mean-value k-point, away from Γ, VASP relaxed eight defect structures with PBEsol, and then, with r²SCAN, the best at each charge that the defect held. A relaxation stops, often at its first step in the second functional, once it is predicted to gain under 4 meV more in the first or 8 meV in the second, and that gain is counted. One that runs out of steps may have up to 50 meV left. The size correction (after Kumagai and Oba) uses a static permittivity of 22 to 44 by axis.", "The band edges are HSE06's, by our DFT code, 1.4 eV apart. Aligned by the mean electrostatic potential, HSE06's valence-band top lies 0.66 eV below r²SCAN's, and its conduction-band bottom 0.01 eV above r²SCAN's, whose gap is 0.75 eV with the supercell's settings. These values leave out spin–orbit coupling, which narrows the ground state's gap by 0.22 eV. Unless it is said below, a deep level stays put while those edges move, so its depth changes by that edge's shift.", "Each charge's spin was chosen at a k-point that splits degenerate levels, and in PBEsol unless another came close there, so a higher one may be the true one. Only the nearest neighbours are listed, so longer bonds may be left out.", "The remaining notes are on the crystal's structure and ground state.", "r²SCAN binds monovalent Cu in oxides too weakly against divalent Cu and the metal, by about 0.1 eV for each Cu atom in our test against measurement. So it makes Cu₂O unstable against CuO and Cu, though the real one is stable.", "The ground state's two gaps alone don't show whether spin–orbit coupling has inverted the bands.", "r²SCAN puts Cu's and Ag's filled d levels too high, so such a compound's gap is typically 0.6 to 1.1 eV too narrow, and can close.", "With spin–orbit coupling a gap in r²SCAN is usually too narrow, unless the bands are inverted, so it needn't be nearer the real one than the gap without."], "caution": "Some of these results are doubtful; see the notes after them.", "values": {"stable_charges": null, "transition_levels": null, "formation_energy_with_fermi_level_at_valence_band_top_eV": null, "formation_energy_with_fermi_level_in_mid_gap_eV": null}, "structure": {"cell": {"a": 3.924, "c": 8.579}, "sites": [["La", "1a", 0, 0, 0], ["Bi", "1b", 0.5, 0.5, 0.2965], ["Cu", "2c", 0.5, 0, 0.6567], ["O", "2c", 0.5, 0, 0.1614], ["S", "1a", 0, 0, 0.5071], ["S", "1b", 0.5, 0.5, 0.8286]], "relaxed_in": "r²SCAN", "starting_structure": "a calculated one from the Open Quantum Materials Database"}, "ground_state": {"method": "r²SCAN", "program": "our DFT code", "energy_above_hull_meV_per_atom": 2, "magnetic_order": "none"}, "notes_on_the_results": {"notes": ["The defect's levels aren't settled, since at a charge of 0 and −1 a run didn't finish or didn't settle.", "The study goes on without counting those runs of the defect, so none of the numbers below is settled. As the Fermi level rises through the gap, the defect's charge goes from +1 to 0. (+1/0) lies 0.88 eV above the valence-band top and 0.54 eV below the conduction-band bottom: its electron traps itself on a single Ce (one with 4 O and 4 S neighbours). That comes from the closed shell's own orbital, counted from the band edge, which avoids the self-interaction that spreads such a carrier. This level moves with that edge, so HSE06's shift is no part of its depth.", "At a charge of +1, it has 4 O at 2.28 Å and 4 S at 3.16 Å, where La had 4 O at 2.40 Å and 4 S at 3.14 Å. At a charge of 0 the defect has the trapped electron. 92% of its orbital is on one Ce. The Ce's 4 bonds to O, of 2.28 Å, lengthen by between 0.01 and 0.07 Å, and its 4 bonds to S, of 3.16 Å, change by between −0.04 and +0.03 Å.", "Formation energy, not settled: 0.42 eV with the Fermi level in mid-gap (−0.29 eV at the valence-band top and 0.59 eV at the conduction-band bottom), under the conditions of growth that favour the defect most, with chemical potentials, counted from the elements at 0 K, of −6.49 eV for Ce and −6.02 eV for La, in equilibrium with elemental Cu, solid BiCuOS from OQMD, solid LaCuOS from the Materials Project, solid CeO₂ from the Materials Project and solid BiCuS₂ from the Materials Project. Where the energy is below zero, the defect would form until it had moved the Fermi level. These energies put the crystal 2 meV per atom above its competing phases of other formulas, which is within the functional's error, so it is taken as level with them, which narrows the chemical potentials' range or fixes them.", "At a charge of 0 the defect can capture a hole from the valence-band top, which frees 0.88 eV. Its luminescence isn't settled, since its levels aren't, so these numbers are only for information. The atoms then move, by 1.2 amu^½ Å in mass-weighted distance, and give 0.30 eV to phonons, so the emission peaks at 0.58 eV. Of that relaxation, 0.13 eV is the correction for the cell's size, mostly for the ions' polarisation beyond it. The motion and its forces are only those within the cell. By the forces that set off that motion, the phonons' mean energy is 24 meV, and so the Huang–Rhys factor is 13. That makes the band 0.20 eV wide at half its height in the cold, and 0.30 eV at 300 K. The two states' parabolas cross 0.28 eV up, which is the classical barrier to capture without light. Any error in HSE06's gap passes into these energies.", "At a charge of 0 and −1 at least one starting structure didn't settle, or rearranged the whole cell, and is left out. Where Ce has a partly filled d or f shell, its levels are less sure, since r²SCAN misplaces such a shell. At a charge of −1 a state with two unpaired electrons lay lowest in PBEsol, but had some of its charge in a band. So the one that was kept, with no unpaired electrons, may be an excited state, and that charge more stable than it seems. Spin–orbit coupling is left out, though it is strong in the f shell of Ce. At a charge of −1 the extra electrons spread widely from each of the search's usual starting structures that settled in PBEsol, whose conduction band lies too low. So two distorted starting structures were relaxed again at a k-point where that band lies 0.79 eV higher. None gave a settled structure with those electrons localised in the gap. A DX centre isn't ruled out."]}, "run_times": {"this_property": ["Our DFT code, r²SCAN single point, 2 runs (8 atoms): 11 s (64 k-points) and 16 s (294 k-points) on 4 vCPUs (Intel Xeon).", "Our DFT code, HSE06 single point (8 atoms, 128 k-points): 41 s on 16 vCPUs (Intel Xeon).", "Our DFT code, r²SCAN single point with band energies (8 atoms, 128 k-points, bands at 4 k-points): 11 s on 4 vCPUs (Intel Xeon).", "Our DFT code, r²SCAN DFPT Γ-point phonons, permittivity and Born charges with their ground state (8 atoms, 294 k-points, further k-points of its own for the field's response): 53 s on 16 vCPUs (AMD EPYC).", "pydefect, finite-size charge corrections, 15 runs: 2 to 4 s each on 4 vCPUs, summing to 38 s.", "Its runs, timed or not, include those on the perfect crystal, and any on an element, but not those behind its hull of competing phases."]}}